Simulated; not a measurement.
{"formula": "SrCa2WN4", "space_group": "Pmn2_1", "property": "elastic stiffness", "method": {"name": "r²SCAN, from the stresses under strains of about 1% with the atoms relaxed, at 0 K", "program": "dft", "known_error": "In our tests of r²SCAN on semiconductors and insulators without moments, the bulk modulus was typically 6% from the measured one (167 crystals), and the shear modulus 4%, mostly too high (57)."}, "notes": ["The constants are the independent ones, in Voigt's notation, with x along a and y in the plane of a and b.", "The first three moduli are a polycrystal's, as Hill's means of Reuss's and Voigt's bounds, and they give the sound speeds and the Debye temperature. The hydrostatic bulk modulus is a single crystal's, in the limit of zero pressure. The minimum conductivity is Cahill's estimate of what vibrations alone would carry in the same solid fully disordered, at high temperature, and isn't the crystal's.", "An elastically stable crystal can still have unstable vibrations.", "The values leave out spin–orbit coupling.", "The remaining notes are on the crystal's structure and ground state.", "The gap in r²SCAN is typically 20 to 30% too narrow, by our tests."], "caution": "The crystal's structure or ground state is in some doubt; see the notes after the results.", "values": {"bulk_modulus_GPa": 84.2, "shear_modulus_GPa": 28.0, "young_modulus_GPa": 75.7, "poisson_ratio": 0.35, "elastically_stable": true, "elastic_constants_GPa": {"C11": 142, "C12": 97.9, "C13": 80.7, "C22": 123, "C23": 62.5, "C33": 82.4, "C44": 42.5, "C55": 52.8, "C66": 28.6}, "density_g_per_cm3": 4.83, "hydrostatic_bulk_modulus_GPa": 76.3, "bulk_modulus_bounds_GPa": [76.3, 92.2], "shear_modulus_bounds_GPa": [24.2, 31.9], "universal_anisotropy_index": 1.8, "bulk_over_shear_modulus": 3.0, "young_moduli_along_x_y_z_GPa": [44.8, 54.3, 35.6], "linear_compressibilities_along_x_y_z_per_TPa": [-2.15, 4.23, 11.0], "longitudinal_sound_speed_km_per_s": 5.02, "transverse_sound_speed_km_per_s": 2.41, "mean_sound_speed_km_per_s": 2.71, "debye_temperature_K": 311, "minimum_lattice_thermal_conductivity_W_per_m_K": 0.81}, "structure": {"cell": {"a": 7.8, "b": 6.479, "c": 5.544}, "sites": [["Sr", "2a", 0, 0.1552, 0], ["Ca", "4b", 0.245, 0.3265, 0.4922], ["W", "2a", 0, 0.8149, 0.4651], ["N", "2a", 0, 0.1023, 0.5287], ["N", "2a", 0, 0.7974, 0.1324], ["N", "4b", 0.2031, 0.6826, 0.5658]], "relaxed_in": "r²SCAN", "starting_structure": "a calculated one from the Alexandria database"}, "ground_state": {"method": "r²SCAN", "program": "dft", "energy_above_hull_meV_per_atom": 18, "magnetic_order": "none"}, "notes_on_the_results": {"notes": ["The remaining notes are on the crystal's structure and ground state.", "The crystal lies 18 meV per atom above another structure of this formula, a measured one (COD 7222546) in space group Pbca."]}, "run_times": {"this_property": ["r²SCAN relaxation in a fixed cell for the elastic constants, 7 runs (16 atoms, 72 k-points): from 10 s (1 step) to 24 s (5 steps) on 16 vCPUs (AMD EPYC), summing to 2.4 min."]}}